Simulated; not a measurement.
{"step": "CuI* + Al* → AlI* + Cu*", "face": "θ-CuAl₂(101)", "about": "Part of a network of reactions for the thermal atomic layer deposition of CuAl2 on itself. The slab was cut from the crystal at rev-vdW-DF2's lattice (a = 6.044, c = 4.870 Å), and is 6.3 Å thick, with its lowest 42% of atoms held and Al and Cu outermost. In rev-vdW-DF2 its surface energy is 20% above that of the lowest face that was tried, (001), at chemical potentials midway between those of the film's equilibria with its two neighbouring solids. In rev-vdW-DF2's tests of this slab with Cl, CO and an adatom, a finer k-mesh than the energies' moved an energy of adsorption by up to 0.03 eV (2.5%), a wider cell (where the site was the same) by 0.01 eV (1.1%), and more held layers by 0.11 eV (10.4%), where the percentages are of those energies' mean size. By rev-vdW-DF2's static energies this ending would take up more Al even at the film's Al-poor limit, so a lone fragment here binds to a face that would probably be partly covered. The film is taken to be this form of the crystal, though it may grow in another, or be amorphous.", "method": "Plane-wave PAW DFT in our DFT code. rev-vdW-DF2 made the structures and vibrations, from starts that learned potentials proposed, and r²SCAN+rVV10, optB88-vdW and RPBE are single points on those structures. optB88-vdW is close kin to rev-vdW-DF2, so their agreement shows little, and RPBE has no dispersion, so it binds large fragments too weakly. A star marks what is adsorbed. Each fragment is alone in its cell on a clean face, where a film that grows is crowded and rough. Energies are electronic, with no zero-point energy unless they say so. The slab is Al48Cu24, with its lowest 30 atoms held, in a cell of 1.41 nm² by 22.5 Å, with a dipole correction. Its k-mesh is 2×2 shifted for structures and 3×3 shifted for energies, which are extrapolated from a Gaussian smearing of 0.2 eV. Each energy had a search for lower electronic states. rev-vdW-DF2's also tested for a magnet, and the other methods have spin only where it found one. Wavenumbers are with the slab held still, so by the reduced mass the stretch of a bond to one of its atoms is too low, by up to about half where that atom is much the lighter. Reactants and products are each at their lowest found, and apart, from runs that aren't among those timed here. For a metal complex that any cycle doses, a whole silane, H2, O2, O3 and N2O, that is only among the forms in which it lands from the gas. Atoms count as bonded within 1.22 times the sum of their covalent radii plus 0.1 Å, and hollows of different stacking aren't told apart.", "search": "The learned potential PET-MAD began 18 scans and 40 guesses with the bonds half made, and refined the lowest, which it also tried at 24 other places. Another learned potential climbed from 32 copies of the lowest tops. DFT tried 3 of the lowest paths, and a lower one may exist. Moves between sites and conformers are taken to be faster than the step. One calculator jumped between all these structures, which is the likely cause of any warning on its trajectory's energy.", "known_errors": ["Against 15 barriers of small molecules on Ru, Rh, Ir and NiAl, derived from measurements (three are those of functionals that match molecular beams, one of them RPBE), the mean absolute error was 0.41 eV (46% of the mean size) in rev-vdW-DF2, 0.50 (55%) in r²SCAN+rVV10, 0.35 (39%) in optB88-vdW and 0.16 (18%) in RPBE. On average rev-vdW-DF2 put the 7 from the gas 0.56 eV (77%) too low, the 5 splittings on the surface 0.29 eV (31%) too low and the 3 recombinations 0.28 eV (22%) too high. In rev-vdW-DF2, 29 differences between them of over 0.2 eV (0.87 on average) were 58% off, and 86% had the right sign. So rev-vdW-DF2 missed our pass mark (0.2 eV and 25%, with differences under 50% off and 85% right in sign). RPBE met it. Trends between faces are barely tested. No measured case had a halogen, a precursor or a large ligand, or was on Mo or a silicide.", "In all 26 whole reactions that were checked against tabulated enthalpies (of metal halides, carbonyls and RuO₄), all four methods put the way from the gaseous precursor to the film too far uphill, by a mean 1.6 to 1.9 eV a molecule (47% to 57% of the mean size). Their spread doesn't show this error, and how it's shared among the steps is unknown.", "A random 162 steps were searched again on PET-MAD alone, about three times as hard and from another seed. In rev-vdW-DF2 its top was over 0.1 eV lower (about 14% of a typical barrier) in 24, and that much higher in 11. Only 10 of the lower ones were converged saddles that lead to the products, and those were at most 0.5 eV lower.", "As a test of the program alone, VASP made r²SCAN+rVV10 single points on the same structures for 1099 steps of smaller fragments without spin. Its barriers differed from our DFT code's by a mean 0.004 eV (0.6% of their mean size), and by at most 0.03."], "outcome": "The top is a saddle that was converged on DFT's forces, with a negative curvature along its mode. DFT relaxations from its two sides gave the structures before and after it. Those could stop at 0.05 eV/Å, so either may be a shelf and no true minimum.", "top_above_the_reactants_eV": {"rev-vdW-DF2": 0.32, "r²SCAN+rVV10": 0.52, "optB88-vdW": 0.29, "RPBE": 0.26, "range": "0.26 eV, 75% of their mean size (0.23 eV without RPBE)"}, "reaction_energy_eV": {"rev-vdW-DF2": 0.1, "r²SCAN+rVV10": 0.23, "optB88-vdW": 0.05, "RPBE": -0.15, "range": "0.38 eV, 287% of their mean size (0.18 eV without RPBE)", "signs": "differ, but only by RPBE's"}, "rates": {"about": "By transition-state theory, at kT/h over the highest in free energy of the top and the two sides, with no tunnelling, diffusion or count of equivalent paths. Where two fragments meet, a constant is per site, and is to be multiplied by both coverages. The adsorbate's atoms vibrate harmonically on a rigid slab, with imaginary modes and those under 50 cm⁻¹ raised to that, which understates the entropy of what is loosely bound.", "°C": [200, 300, 400], "forward": {"rev-vdW-DF2_zero_point_change_to_the_top_eV": -0.01, "rev-vdW-DF2_prefactor_over_the_top_at_300_°C_per_s": "2.6e+12", "log10_rate_constant_per_s": {"rev-vdW-DF2": [9.1, 9.7, 10.1], "r²SCAN+rVV10": [6.9, 7.9, 8.6], "optB88-vdW": [9.4, 9.9, 10.3], "RPBE": [9.7, 10.2, 10.5], "range": [2.8, 2.3, 1.9], "range_without_RPBE": [2.5, 2.0, 1.7]}}, "backward": {"rev-vdW-DF2_zero_point_change_to_the_top_eV": -0.01, "rev-vdW-DF2_prefactor_over_the_top_at_300_°C_per_s": "2.5e+12", "log10_rate_constant_per_s": {"rev-vdW-DF2": [10.1, 10.5, 10.8], "r²SCAN+rVV10": [9.3, 9.9, 10.3], "optB88-vdW": [9.9, 10.4, 10.7], "RPBE": [8.1, 8.9, 9.4], "range": [2.0, 1.6, 1.4], "range_without_RPBE": [0.8, 0.6, 0.5]}}}, "in_rev-vdW-DF2": {"apart": {"CuI*": "Cu to 5 Al and 1 Cu; I to 1 Al", "Al*": "Al to 5 Al and 1 Cu", "AlI*": "Al to 5 Al and 1 Cu", "Cu*": "Cu to 5 Al and 1 Cu"}, "along_the_path": {"before": {"eV_against_the_top_on_the_structures_mesh": -0.37, "parting_Cu1–I2_Å": 2.77, "forming_I2–Al3_Å": 4.46, "bonded": "Cu to 5 Al and 1 Cu; I to 1 Al and 1 Cu; Al to 5 Al and 1 Cu"}, "top": {"eV_against_the_top_on_the_structures_mesh": 0.0, "parting_Cu1–I2_Å": 3.11, "forming_I2–Al3_Å": 2.81, "bonded": "Cu to 5 Al and 1 Cu; Al to 4 Al and 1 Cu"}, "after": {"eV_against_the_top_on_the_structures_mesh": -0.28, "parting_Cu1–I2_Å": 5.92, "forming_I2–Al3_Å": 2.54, "bonded": "Cu to 5 Al and 1 Cu; Al to 5 Al and 1 Cu"}}, "at_the_top": {"bonds_to_the_slab_Å": {"Cu1–Al(s)": [2.44, 2.53, 2.6, 2.64, 2.7], "Cu1–Cu(s)": [2.56], "Al3–Cu(s)": [2.62], "Al3–Al(s)": [2.72, 2.77, 2.81, 2.88]}, "own_bonds_Å": {"I2–Al3": 2.81}, "bader_charge_e": -0.79, "bader_charges_e": {"Cu1": -0.75, "I2": -0.58, "Al3": 0.54}, "work_function_eV": {"clean": 4.6, "with_it": 4.72}, "d_band_centre_of_the_bonded_atoms_when_clean_eV": -3.3, "largest_move_of_a_slab_atom_Å": 0.28, "wavenumbers_cm-1": "29i 27 61 90 105 148 176 194 204", "structure_Å": "Cu1 0.00 0.00 0.34; I2 1.18 -1.86 2.53; Al3 2.88 -3.41 0.92; Al(s) 0.35 0.60 -2.00; Al(s) -1.69 1.91 -0.55; Al(s) 1.46 -1.80 -0.84; Cu(s) 2.43 0.49 -0.31; Al(s) 0.97 2.45 0.09; Al(s) -2.11 -1.34 0.00; Al(s) 3.40 -3.40 -1.92; Cu(s) 5.28 -3.44 -0.14; Al(s) 4.22 -1.14 -0.06; Al(s) 1.09 -5.24 -0.01"}}, "run_times": ["a search for a fragment's poses with the learned potential PET-MAD (74 atoms): 469 s on 16 vCPUs (Intel Xeon).", "a search for a step's saddles with the learned potential PET-MAD (75 atoms): 589 s on 16 vCPUs (Intel Xeon).", "rev-vdW-DF2 search for a saddle and its ends in our DFT code, with the learned potential PET-MAD choosing the steps, 2 runs (75 atoms): 485 to 1,141 s each on 16 vCPUs (AMD EPYC, Intel Xeon).", "rev-vdW-DF2 relaxation of a slab in our DFT code (72 atoms): 53 s on 16 vCPUs (Intel Xeon).", "rev-vdW-DF2 single point on a slab in our DFT code, with a search for lower electronic states, 3 runs (72 to 75 atoms): 18 to 276 s each on 16 vCPUs (AMD EPYC, Intel Xeon).", "r²SCAN+rVV10 single point on a slab in our DFT code, with a search for lower electronic states, 2 runs (72 to 75 atoms): 152 to 352 s each on 16 vCPUs (Intel Xeon).", "optB88-vdW single point on a slab in our DFT code, with a search for lower electronic states, 2 runs (72 to 75 atoms): 28 to 53 s each on 16 vCPUs (AMD EPYC, Intel Xeon).", "RPBE single point on a slab in our DFT code, with a search for lower electronic states, 2 runs (72 to 75 atoms): 21 to 108 s each on 16 vCPUs (AMD EPYC, Intel Xeon).", "searches for saddles and their ends with a learned potential, and not DFT (75 atoms): 13 s on one shared H100.", "rev-vdW-DF2 force constants of an adsorbate by finite differences in our DFT code (75 atoms): 193 s on 16 vCPUs (AMD EPYC)."]}